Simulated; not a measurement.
{"formula": "YbFe2O4", "space_group": "R-3m", "property": "sound speeds, the Debye temperature, and rough estimates of the thermal conductivity", "method": {"name": "Christoffel's equation for sound, starting from the crystal as relaxed in PBEsol", "program": "dft", "in_general": "The elastic constants, from strained cells in the ground state's own method, give the speeds and the Debye temperature. Cahill's model gives the conductivity of a glass, and Slack's formula a rough one for the crystal, with no scattering calculated and the anharmonicity guessed from Poisson's ratio. In our test on 51 measured crystals, with r²SCAN's elastic constants, Slack's was typically off by a factor of 2.6, either way. The ground state's own program gives the stresses. Our own scripts fit the elastic constants to them, and apply the published formulas.", "caveats": ["The ground state's runs didn't search the filling of the open d or f shell, so a state of lower energy, perhaps with a gap, may have been missed."]}, "structure": {"cell": {"a": 3.404, "c": 24.932}, "sites": [["Yb", "3a", 0, 0, 0], ["Fe", "6c", 0, 0, 0.2144], ["O", "6c", 0, 0, 0.1294], ["O", "6c", 0, 0, 0.2893]], "relaxed_in": "PBEsol", "starting_structure": "a measured one from the Crystallography Open Database"}, "values": {"longitudinal_sound_speed_of_a_polycrystal_in_km/s": null, "shear_sound_speed_of_a_polycrystal_in_km/s": null, "Debye_mean_of_the_sound_speeds_in_km/s": null, "highest_sound_speed_in_any_direction_in_km/s": null, "lowest_sound_speed_in_any_direction_in_km/s": null, "acoustic_impedance_of_a_polycrystal_in_MRayl": null, "Debye_temperature_from_the_elastic_constants_in_K": null, "least_lattice_thermal_conductivity_at_300_K_by_Cahill's_model_in_W/(m_K)": null, "lattice_thermal_conductivity_at_300_K_by_Slack's_formula_in_W/(m_K)": null}, "notes_on_the_results": {"notes": ["Sound, from the elastic constants by the DFT code's PBEsol: not settled. A strained cell lies 0.7 meV per atom higher than it would if its stress were linear in the strain, so the stresses give no reliable elastic constants. That can happen where a strain lets an open shell's orbitals or spins settle into another state, or where the crystal is near an instability."]}, "run_times": {"this_calculation": ["PBEsol relaxation in a fixed cell for the elastic constants, 9 runs (14 atoms, 1,008 k-points, spin-polarised): from 4.4 min (7 steps) to 16 min (8 steps) on 16 vCPUs, summing to 84 min.", "PBEsol relaxation in a fixed cell for the elastic constants, with its SCF unconverged, 5 runs (14 atoms, 1,008 k-points, spin-polarised): 2.4 to 6.5 min each on 16 vCPUs (AMD EPYC), summing to 21 min.", "Together these used 28 vCPU-hours."]}}